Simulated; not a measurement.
{"formula": "Na2SrNpBr8", "space_group": "P2/m", "property": "magnetic ordering temperature, exchange couplings and magnons", "method": {"name": "r²SCAN+U (U = 1 eV on Np) fit to collinear orders' energies, with a classical Monte Carlo", "program": "The DFT code and UppASD 6.0.2", "known_error": "Our tests had too few crystals with such spins to give its error."}, "notes": ["These values belong to the calculated collinear order, which may well not be the real one, and another order would have others.", "The couplings are from the energies of collinear orders, with the relaxed crystal held. 12 runs were made, in cells of up to 24 atoms. The k-meshes have 12 points.", "The Curie–Weiss temperature is much rougher than an ordering temperature, and can have the wrong sign where couplings compete.", "With the same couplings, quantum spins S would have mean-field and Curie–Weiss temperatures (S + 1)/S times as large as these classical ones.", "With a U the couplings and magnons may still be too strong. Classical spins order too low, which can hide that in the temperature.", "The remaining notes are on the crystal's structure and ground state.", "The ground state's moments on neptunium are the spins alone, without the orbital moments that spin–orbit coupling brings. The real moments on neptunium, and their order, may be quite different, or they may vanish.", "r²SCAN+U can choose the wrong magnetic order, or give one to a crystal that really has none."], "caution": "Some of these results are doubtful; see the notes after them.", "structure": {"cell": {"a": 6.699, "b": 8.937, "c": 7.008, "beta": 92.19}, "sites": [["Na", "2i", 0, 0.2393, 0], ["Sr", "1g", 0.5, 0, 0.5], ["Np", "1h", 0.5, 0.5, 0.5], ["Br", "2m", 0.2301, 0, 0.1614], ["Br", "2n", 0.2473, 0.5, 0.1785], ["Br", "4o", 0.2689, 0.2756, 0.6574]], "relaxed_in": "r²SCAN+U (U = 1 eV on Np)", "starting_structure": "a calculated one from the Alexandria database"}, "values": {"neel_temperature_K": null}, "ground_state": {"method": "r²SCAN+U", "program": "dft", "energy_above_hull_meV_per_atom": 36, "magnetic_order": "antiferromagnetic", "kind_of_order_is_decided_in_this_method": false}, "notes_on_the_results": {"notes": ["The fit is too poor for any of the figures below to be given as a value. Such a misfit comes from couplings of more than two spins, from orbitals that are filled differently in different orders, or from longer couplings than could be fitted.", "They are fitted to E = −Σ J e·e over pairs of unit vectors, so a positive J favours parallel spins. There are 3 couplings, out to 8.9 Å, which take in those of longer bonds. Of the couplings, 2 are too small to tell from none, and taken as none. The fit misses the energies by 0.15 meV per spin, where those energies span 0.45 meV per spin. The spins are Np 3.0 μB, by the orders' net moments. Spin–orbit coupling is left out, and the functional describes the f moments of Np badly, so what follows may be far from the truth.", "The chief couplings in meV, each with the first atom's number of such neighbours and how their spins lie: Np–Np −0.13 (2 at 6.70 Å, opposed).", "All of one atom's couplings add up to: Np +0.25 meV. In such a sum each counts as positive where it favours this order. In the model, parallel spins lie 0.25 meV per spin above this order, with the structure held.", "In the model this order is stable against every small turn, so no spiral, canting or other order lies lower.", "In a classical Monte Carlo (UppASD) it orders at 0.04 K, against 0.97 K in mean field. Its couplings of over a twentieth of the strongest join the spins only into chains. The Monte Carlo's figure then rests on what little holds the order together, and on the shape of the sample that was simulated, so it isn't given as a value. Whether and where the real crystal orders would also depend on quantum fluctuations and on the anisotropy, which is left out. The Curie–Weiss temperature is −0.97 K for these classical spins.", "Magnons, by UppASD's linear spin-wave theory without anisotropy: their band is 0.17 meV wide, and long waves travel at 0.17 km/s in the fastest direction. The long waves' speed in the slowest direction couldn't be settled.", "The remaining notes are on the crystal's structure and ground state.", "The magnetic order is undecided, since the lowest states are too close to rank with confidence."]}, "run_times": {"this_property": ["r²SCAN+U single point, 12 runs (24 atoms, 12 k-points, spin-polarised): 19 to 69 s each on 16 vCPUs, summing to 8.1 min.", "UppASD, classical Heisenberg Monte Carlo temperature scan with the model's ground state and spin waves (2 spins and 2 couplings per cell, supercells of some thousands of spins): 14 s on 16 vCPUs (Intel Xeon).", "Together these used 2.2 vCPU-hours."]}}